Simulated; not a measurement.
{"formula": "Ba2ZrO4", "space_group": "I4/mmm", "property": "Raman spectrum", "method": {"name": "harmonic modes at Γ, from force constants, Born charges and Raman tensors by perturbation theory in r²SCAN, with Placzek's formula for a powder's areas at 532 nm and 300 K, off resonance", "program": "The DFT code, with our own scripts for the modes, their symmetries and their areas", "known_error": "In our tests on 40 insulators, half of 110 measured Raman lines were met within 1.4%, and nine in ten within 7%; the line of largest area was the one that is measured strongest in 8 of 10 crystals (whose spectra we took from memory), and no efficiency was set against a measured one."}, "notes": ["Strongest means of largest area. Widths aren't calculated, and a narrow line may stand taller.", "The remaining notes are on the crystal's structure and ground state.", "The gap in r²SCAN is typically 20 to 30% too narrow, by our tests."], "values": {"lines_allowed_by_symmetry": 4, "strongest_line_cm-1": 533, "strongest_line_percent_of_area": 42, "strongest_line_efficiency_1e-9_per_cm_per_sr": 55, "total_efficiency_1e-9_per_cm_per_sr": 130, "lines": [{"frequency_cm-1": 83, "symmetry": "Eg", "area_percent_of_strongest": 41, "kinetic_energy_and_motion": "Ba 98%"}, {"frequency_cm-1": 150, "symmetry": "A1g", "area_percent_of_strongest": 42, "kinetic_energy_and_motion": "Ba 100%"}, {"frequency_cm-1": 215, "symmetry": "Eg", "area_percent_of_strongest": 53, "kinetic_energy_and_motion": "O 98%"}, {"frequency_cm-1": 533, "symmetry": "A1g", "area_percent_of_strongest": 100, "kinetic_energy_and_motion": "O 100%; stretches Zr–O"}], "optical_modes_by_where_symmetry_allows_them": {"Raman": "2A1g + 2Eg", "infrared": "3A2u + 4Eu", "neither Raman nor infrared": "B2u"}, "mean_electronic_permittivity": 4.15}, "structure": {"cell": {"a": 4.196, "c": 13.475}, "sites": [["Ba", "4e", 0, 0, 0.3526], ["Zr", "2a", 0, 0, 0], ["O", "4c", 0, 0.5, 0], ["O", "4e", 0, 0, 0.1572]], "relaxed_in": "r²SCAN", "starting_structure": "a calculated one from the Materials Project"}, "ground_state": {"method": "r²SCAN", "program": "dft", "energy_above_hull_meV_per_atom": 0, "magnetic_order": "none"}, "notes_on_the_results": {"notes": ["A separate calculation of its harmonic spectrum, by frozen waves, found no imaginary mode at its own wavevectors."]}, "run_times": {"this_property": ["r²SCAN DFPT Γ-point phonons, permittivity and Born charges with their ground state (7 atoms, 72 k-points, 72-point k-mesh for the field's response in a reduced basis): 3.1 min on 4 vCPUs (Intel Xeon 6975P-C).", "r²SCAN DFPT Raman tensors and χ⁽²⁾ with their ground state (7 atoms, 4×4×4 k-mesh, 96-point k-mesh for the field's response in a reduced basis): 2.7 min on 16 vCPUs (AMD EPYC).", "Together these used 55 vCPU-minutes."]}}